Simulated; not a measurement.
{"formula": "AgC5O3NH4S", "space_group": "C2", "property": "spin–orbit splittings at the band edges", "method": {"name": "r²SCAN with spin–orbit coupling", "program": "dft", "known_error": "In our tests on 11 semiconductors with no atom heavier than tellurium, r²SCAN's split-off energies were typically 5% under the measured ones (in Carrier and Wei, arXiv:cond-mat/0403409), while its gaps are usually too narrow, and its spin splittings have had only one test against measurement (Sakano et al., arXiv:1205.3005)."}, "notes": ["The bands, and so the gap, were made self-consistent with spin–orbit coupling, with no atom moved.", "Coordinates of k are in the reciprocal axes of the conventional cell.", "The remaining notes are on the crystal's structure and ground state.", "r²SCAN+rVV10 puts Cu's and Ag's filled d levels too high, so such a compound's gap is typically 0.6 to 1.1 eV too narrow, and can close."], "structure": {"cell": {"a": 14.829, "b": 5.332, "c": 7.956, "beta": 95.23}, "sites": [["Ag", "2a", 0, 0, 0], ["Ag", "2b", 0, 0.1071, 0.5], ["C", "4c", 0.1434, 0.2584, 0.2575], ["C", "4c", 0.165, 0.8707, 0.3848], ["C", "4c", 0.2174, 0.5429, 0.7646], ["C", "4c", 0.2278, 0.2491, 0.1952], ["C", "4c", 0.2498, 0.3485, 0.6707], ["O", "4c", 0.0474, 0.6415, 0.6889], ["O", "4c", 0.0889, 0.2583, 0.8448], ["O", "4c", 0.1078, 0.6678, 0.9853], ["N", "4c", 0.1132, 0.075, 0.3532], ["H", "4c", 0.0988, 0.4172, 0.2314], ["H", "4c", 0.1358, 0.7252, 0.4582], ["H", "4c", 0.2092, 0.1828, 0.6425], ["H", "4c", 0.2499, 0.9005, 0.8817], ["S", "4c", 0.105, 0.528, 0.8264]], "relaxed_in": "r²SCAN+rVV10", "starting_structure": "a measured one from the Crystallography Open Database"}, "values": {"r²SCAN_gap_without_the_coupling_eV": 2.53, "r²SCAN_gap_with_the_coupling_eV": 2.5, "valence_top_at": "near k = (0, 0.33, 0.5)", "conduction_bottom_at": "zone-boundary point k = (0.5, 0.5, 0)", "valence_spin_splitting_meV": 2, "conduction_spin_splitting_meV": 0, "conduction_spin_splitting_coefficient_α_eV_Å": "under 0.05"}, "ground_state": {"method": "r²SCAN+rVV10", "program": "dft", "energy_above_hull_meV_per_atom": 286, "magnetic_order": "none"}, "notes_on_the_results": {"notes": ["Without the coupling, neither edge is a threefold level that lies clear of the other bands, so no split-off energy is given.", "Spins at the valence edge: the band's two branches lie 2.1 meV apart. The edge is a valley away from the k-points at which time reversal makes them meet, so it has no linear coefficient.", "Spins at the conduction edge: the band's two branches lie within 1 meV of each other. Near the zone-boundary point k = (0.5, 0.5, 0) they have no splitting that is linear in k, or one with a coefficient under 0.05 eV Å. The fit gives about 0.006, which is too small to be resolved here."]}, "run_times": {"this_property": ["r²SCAN single point (30 atoms, 36 k-points): 23 s on 4 vCPUs (AMD EPYC).", "r²SCAN single point (30 atoms, 144 k-points): 16 s on 16 vCPUs (AMD EPYC).", "r²SCAN single point with band energies, 3 runs (30 atoms, 36 k-points): from 10 s (bands at 15 k-points) to 21 s (bands at 78 k-points) on 16 vCPUs (AMD EPYC), summing to 45 s.", "r²SCAN+SOC single point with band energies (30 atoms, 36 k-points, with a search for the band edges over many further k-points): 82 s on 16 vCPUs (AMD EPYC).", "Together these used 40 vCPU-minutes."]}}